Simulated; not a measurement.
{"film": "amorphous In–Ga–Zn oxide (In:Ga:Zn = 5:1:3)", "defect": "an oxygen vacancy", "series": "Oxygen vacancies in amorphous In–Ga–Zn oxide (In:Ga:Zn = 5:1:3), from site to site", "method": "Plane-wave PAW DFT in our DFT code, at the one k-point (¼, ¼, ¼) and at the film's own fixed lattice. r²SCAN found the structures, with the middle of a smooth cutoff at 330 eV in the searches and then at 540 eV. HSE06, DD-PBE0 and HISS are single points at those structures, at 510 eV. DD-PBE0 has 1/ε∞ = 0.255 of exact exchange, by the film's calculated ε∞, and HISS is a double range-separated hybrid. An even number of electrons was relaxed without spin, and then tested for a lower magnetic state in r²SCAN, but in the hybrids only at saddles with a narrow gap. \"HSE06, relaxed\" is no single point, but has each structure converged again in HSE06. At each charge DFT relaxed starting structures about the site, and for a full shell that stayed there a learned potential proposed more. The lowest form at the site was taken, which needn't be the lowest in the cell. Where hops were searched, it then settled, step by step, into any lower minimum that it reaches with its electrons kept, either over less than 0.2 eV or, if that minimum is no hop away, by a way no higher than its lowest hop. Values are for the settled form unless they say otherwise. A vacancy lies at that O site of the perfect film which is left over when all O are matched to those by the least movement, so it can move while trapped electrons stay on some of the same metals. An ionised one often settles at another site, and its main level then includes that move. Annealing, which wasn't done, would let an ionised one find lower sites and the glass close up further about it, and so raise its levels. A formation energy has the Fermi level at the conduction edge, counts O from ½O₂ and H from ½H₂ at rest, and has Kumagai and Oba's correction for a charge's images. A level (q/q′) is the Fermi level at which those charges tie. Levels are counted from the same method's conduction edge in the perfect cell, with its atoms at rest, so a negative one is in the gap and a positive one in the band. That edge is at Γ, from a 2×2×2 mesh. Electrons that spread over more than a quarter of the atoms are the band's, and give no value. Atoms' shares and charges, lengths and harmonic wavenumbers are r²SCAN's. A free energy adds the ideal gas and three modes for each atom that comes or goes, and no other change in the film's vibrations or edges. To see whether the glass itself had relaxed, each full shell's form was undone, with any missing O put back in the best of up to 25 holes. A form one hop away wasn't, and may include such a gain. It's the end of one of the lowest few hops, and others may end lower. In, Ga and Zn count as bonded to O within 2.65, 2.35 and 2.5 Å, and to H within 2.45, 2.2 and 2.25. A bond to O is broken or made if it passes that by 0.15 Å on both sides. Coordinates are in Å from the O, the vacant site, the H or the middle of two H.", "film's_making": "The film is modelled by 6 cubic, periodic and stoichiometric cells of 168 atoms, with no surface and no hydrogen of their own. A learned potential cooled each from a melt, at 10 K/ps from 1,900 to 700 K, at no pressure. 2 more of this film's cells were dropped for beginning to crystallise. r²SCAN relaxed the cells to zero pressure, though a cube keeps a shear stress of about 1 GPa, and aged them: it put a vacancy (neutral, and +2) or a proton at each O, or a hydride beside each metal atom, relaxed, undid that and relaxed again, and kept any form that was over 0.04 eV lower with no O–O or metal–metal bond. A wider search can still find lower ones. A sputtered or ALD film isn't made so, and its structure may differ.", "known_errors": "At 34 sites r²SCAN's search was repeated with twice the effort and another seed. Of their 60 forms, 49 kept their energy within 0.05 eV. Seven came out lower, by up to 0.4 eV (about 30% of r²SCAN's gap), and four higher, by up to 0.75. Forms in five compositions were relaxed again in cells eight times as large, in r²SCAN at the lower cutoff and with no new search. Some bare vacancies then gave their electrons to the band, and fell by 0.4 to 1.5 eV (30% of r²SCAN's gap or more), so the small cell can hold forms that a film wouldn't. They were all three neutral ones whose filled level lay within 0.3 eV of the conduction edge, three of 13 from there to 0.7, and seven of nine at +1 within 0.6, but none of 13 deeper forms. With electrons kept at the defect, 39 levels moved by 0.05 eV (root mean square; 4% of that gap), and 81 formation energies by 0.06, but 20 others, in which more than five atoms move over 0.5 Å, by 0.18 (15%). At the same structures, 16 r²SCAN levels differed in VASP by 0.04 eV, and 40 formation energies by 0.07 (root mean squares; 3 and 5% of the gap). From each method's conduction edge, 29 levels lay on average 0.57 eV higher in r²SCAN than in the RPA with G₀W₀'s edge, and 0.40 higher in HSE06 (19 and 14% of G₀W₀'s gap). DD-PBE0's and HISS's differed from the RPA's by 2 and 5% of it (root mean squares), though their gaps are 17% wider. Where the ionised vacancy barely stays at its site, how far it settles depends on the search. ", "lab_check": "We found no measured thermodynamic level or formation energy of this defect in an amorphous film, so those and their trends with composition are unchecked. In crystalline ZnO, each method makes the vacancy deep, with no stable +1 charge, as is observed. Its filled level's depth there was 32% (1.0 eV) less than its absorption peak's energy in HSE06, which misses our bar of 0.8 eV, and 9 to 11% less in DD-PBE0 and HISS. With no bar set, 53 neutral vacancies' filled levels in amorphous InGaZnO₄ were compared with the mean optical depths of states in two sorts of transistor, which were put down to vacancies only by comparison with DFT. On average HSE06's were 17 and 31% too shallow, DD-PBE0's 36 and 13% too deep, and HISS's within 15%. HSE06's gap of amorphous InGaZnO₄ is 21% under measured ones, and DD-PBE0's and HISS's are 8 to 9% over.", "cell": {"atoms": "In40 Ga8 Zn24 O96", "side_Å": 12.96, "film's_density_g/cm³": 6.31}, "site": "cell 3, site 164 (In3Ga), an O that was chosen at random, apart from its cell's others", "that_O_in_the_perfect_film": {"its_metals_(and_how_many_O_each_has)": "Ga at 1.88 Å (5 O), In at 2.16 Å (6 O), In at 2.18 Å (5 O), In at 2.23 Å (6 O)", "Bader_charge_e": -1.32, "electron's_potential_energy_over_the_mean_at_O_eV": 0.14, "atoms_within_3.5_Å_xyz": "O 0.00 0.00 0.00; Ga 0.92 0.66 -1.50; In 0.55 -1.52 1.43; In -1.19 1.14 1.42; In -1.66 -1.07 -1.03; O -0.57 0.07 -2.58; O -1.46 -0.88 2.13; O -2.68 0.58 -0.03; O 2.03 0.03 1.89; O -0.67 -2.72 0.02; O 2.45 1.47 -0.64; O 0.12 2.73 1.07; O 2.17 -0.84 -1.83; O 0.33 2.48 -2.10; O 2.22 -2.37 0.52; In 3.31 -0.43 0.11"}, "cell's_gap_eV": {"r²SCAN": 0.97, "HSE06": 2.04, "DD-PBE0": 2.78, "HISS": 2.94, "HSE06, relaxed": 2.08}, "calculated_static_permittivity_in_the_correction": 14.3, "charges": [{"charge": "+2", "starting_structures": "27, of which 1 went to another place or bonding", "film's_change": {"furthest_move": "O by 1.46 Å", "move_over_0.5_Å": "3 O, 1 Ga and 2 In", "bonds_broken": "1 In–O and 1 Zn–O", "bonds_made": "3 In–O, 1 Ga–O and 1 Zn–O"}, "atoms_within_3.5_Å_xyz": "In 0.58 -1.45 1.59; In -1.60 -1.21 -1.25; O -1.32 -0.67 1.95; O -0.37 0.09 -2.49; O -2.53 0.39 -0.41; In -1.77 1.37 1.31; Ga 1.31 0.86 -2.09; O -0.56 -2.57 -0.03; O 1.95 0.24 1.84; O -0.16 2.60 0.87; O 2.32 1.43 -0.61; O 2.31 -0.86 -1.89; O 2.18 -2.23 0.53; In 3.33 -0.34 0.03; In 1.94 2.57 1.03; O 0.39 2.61 -2.26", "formation_energy_eV": {"r²SCAN": 2.3, "HSE06": 2.48, "DD-PBE0": 3.14, "HISS": 3.6, "HSE06, relaxed": 2.56}, "of_which_the_images'_correction_in_r²SCAN_eV": 0.34, "a_lower_form_one_hop_away": {"hop": "the vacancy moves", "barrier_in_r²SCAN_eV": 0.8, "formation_energy_eV": {"r²SCAN": 2.13, "HSE06": 2.26, "DD-PBE0": 2.92, "HISS": 3.29, "HSE06, relaxed": 2.36}}}, {"charge": "+1", "starting_structures": "3, of which 3 gave electrons to the conduction band", "no_form": "r²SCAN found none here, and the hybrids weren't tried."}, {"charge": "0", "starting_structures": "74, of which 56 gave electrons to the conduction band and 3 went to another place or bonding", "trapped_electrons": {"of_the_highest_filled_level": "In with 4 O has 23% (and gains 0.76 e), In with 5 O has 10% (and gains 0.29 e)", "closest_of_those_metals": "In–In at 2.84 Å, against 3.17 in the perfect film"}, "film's_change": {"furthest_move": "O by 0.74 Å", "move_over_0.5_Å": "2 O and 1 Ga", "bonds_broken": "2 In–O", "bonds_made": "2 In–O, 1 Ga–O and 1 Zn–O"}, "atoms_within_3.5_Å_xyz": "In 0.57 -1.35 1.35; In -1.06 0.96 1.56; In -1.66 -1.12 -1.20; O -2.27 0.63 -0.25; O -0.34 0.06 -2.54; Ga 1.33 0.83 -2.07; O -0.61 -2.59 -0.08; O 0.16 2.62 1.07; O 2.40 0.44 1.71; O 2.50 1.51 -0.77; O 2.31 -0.88 -1.86; O -2.16 -0.83 2.20; O 2.25 -2.26 0.53; O 0.36 2.56 -2.22; In 3.44 -0.39 0.02", "trapped_electrons'_Kohn–Sham_level_eV": {"r²SCAN": -0.19, "HSE06": -0.67, "DD-PBE0": -1.34, "HISS": -1.11, "HSE06, relaxed": -0.91}, "formation_energy_eV": {"r²SCAN": 3.6, "HSE06": 3.36, "DD-PBE0": 3.39, "HISS": 3.84, "HSE06, relaxed": 3.36}}], "level_(+2/0)_from_the_conduction_edge_eV": {"r²SCAN": 0.65, "HSE06": 0.44, "DD-PBE0": 0.13, "HISS": 0.12, "HSE06, relaxed": 0.4}, "that_level_with_the_lower_forms_one_hop_away_eV": {"r²SCAN": 0.73, "HSE06": 0.55, "DD-PBE0": 0.24, "HISS": 0.28, "HSE06, relaxed": 0.5}, "stable_charge_at_the_conduction_edge,_before_any_hop": {"r²SCAN": "+2", "HSE06": "+2", "DD-PBE0": "+2", "HISS": "+2", "HSE06, relaxed": "+2"}, "those_methods_agree_on_it": true, "notes": ["At charge +2, it settled further once its search was pooled with another in this cell.", "At charge +2, the film doesn't go back once the defect is undone, but in r²SCAN stays 0.25 eV over where it began.", "At charge 0, in r²SCAN, the highest filled level lies over the conduction edge or within 0.3 eV of it, so in a larger cell the band may take its electrons.", "At charge 0, r²SCAN's search found a way under 0.2 eV high on which it gives electrons to the conduction band.", "At charge 0, the first starts gave no form, so further ones moved metals or an O by 1 to 3 Å, and how fast this one arises is unknown.", "At charge 0, a start in which the vacancy went to another site lay 0.4 eV lower in the search."], "note_on_the_runs": "A run of rough relaxations has up to four, with the time of all and the steps of the longest.", "run_times": ["rough r²SCAN relaxations of a search, in our DFT code, 16 runs (167 to 168 atoms): 79 to 416 s each on 8 vCPUs (AMD EPYC).", "relaxations with a learned potential, and not DFT, 2 runs (167 atoms): 3 to 8 s each on one shared H100.", "rough r²SCAN relaxations of a search, in our DFT code, 24 runs (167 to 168 atoms): 93 to 1,441 s each on 4 vCPUs (AMD EPYC, AMD EPYC 9755, Intel Xeon).", "r²SCAN relaxation and single point, in our DFT code, 4 runs (167 to 168 atoms): 150 to 346 s each on 8 vCPUs (AMD EPYC, AMD EPYC 9755).", "single points in HSE06, DD-PBE0, HISS, with the search for lower states, in our DFT code (167 atoms): 39 s on one H100.", "HSE06 relaxation and single point, in our DFT code (167 atoms): 26 s on one H100.", "single points in HSE06, DD-PBE0, HISS, with the search for lower states, in our DFT code (167 atoms): 1,144 s on 16 vCPUs (Intel Xeon).", "HSE06 relaxation and single point, in our DFT code (167 atoms): 462 s on 16 vCPUs (AMD EPYC).", "the molecule O₂ in each method, in our DFT code (2 atoms): 43 s on one H200.", "r²SCAN force constants by finite differences, in our DFT code (168 atoms): 230 s on 8 vCPUs (AMD EPYC).", "single points in HSE06, DD-PBE0, HISS, with the search for lower states, in our DFT code (168 atoms): 52 s on one H200.", "HSE06 relaxation and single point, in our DFT code (168 atoms): 21 s on one H200.", "single points in r²SCAN, HSE06, DD-PBE0, HISS, with the search for lower states, in our DFT code (168 atoms): 120 s on one H200.", "single points in HSE06, with the search for lower states, in our DFT code (168 atoms): 35 s on one H200."]}